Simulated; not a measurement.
{"formula": "LaOCl", "space_group": "P4/nmm", "property": "relaxed structure and formation energy", "method": {"name": "r²SCAN", "program": "dft", "known_error": "On oxides and halides in our tests, it missed measured formation enthalpies by 0.07 eV per atom and volumes by 1% on average. Its competing phases and elements may have used any of our builds. Put on one zero, their energies agreed within 0.13 meV per atom in nine of ten, but about one magnetic run in fifty ended in another state."}, "notes": ["A learned potential took the relaxation's first steps, and DFT finished it. No distortion of lower symmetry was looked for, except any that an order of spins or orbitals brings, so the crystal may be unstable against one.", "The hull is built from a list of measured and predicted phases of these elements, in the same method. Most of those were relaxed by a learned potential and then loosely by DFT, which in a few left the potential's cell as it was.", "The formation energy is relative to double hcp La, O₂ molecules and Cl₂ molecules.", "The gap in r²SCAN is typically 20 to 30% too narrow, by our tests."], "values": {"formation_energy_eV_per_atom": -3.51, "energy_above_hull_meV_per_atom": 0, "cohesive_energy_eV_per_atom": 6.2, "band_gap_eV": 4.56, "gap_is_direct": true, "least_direct_gap_eV": 4.56, "density_g_per_cm3": 5.36, "volume_Å3_per_atom": 19.64, "magnetic_order": "none", "dimensions_of_bonding": 3, "is_polar": false, "nearest_neighbours_Å": {"La–O": 2.39, "La–Cl": 3.18}, "neighbours": {"La": "4 O at 2.39 Å and 5 Cl (1 at 3.18 and 4 at 3.21 Å) [1 more Cl at 3.77 Å]", "O": "4 La at 2.39 Å", "Cl": "5 La (1 at 3.18 and 4 at 3.21 Å)"}, "shortest_distances_of_other_pairs_Å": {"La–La": 3.79}, "lowest_mixture_of_other_formulas": [{"formula": "La3O4Cl", "space_group": "P4/mmm", "share_of_atoms": 0.667, "formation_energy_eV_per_atom": -3.56, "structure_is_from": "Alexandria"}, {"formula": "LaCl3", "space_group": "P6_3/m", "share_of_atoms": 0.333, "formation_energy_eV_per_atom": -2.794, "structure_is_from": "the Materials Project"}], "energy_above_that_mixture_meV_per_atom": -206}, "measured": ["Measured at 293 K: a = 4.120 Å and c = 6.883 Å (Maslen et al., Acta Crystallographica B, 1996; COD 2101549). The relaxed volume is 0.9% larger. In the measured cell, the relaxed fractional coordinates put every atom within 0.02 Å of its measured place.", "The measured enthalpy of formation is −3.502 eV per atom, from a mean of published measurements, taken here to be of the form with space group P4/nmm (assessed by Sanchez-Segado et al., 2021).", "A measured enthalpy of formation is usually for about 298 K, and from the elements in their standard states. It includes zero-point motion and the heat that the compound and its elements take up from 0 K, which a calculated formation energy leaves out.", "Measured: density 5.41 g/cm³.", "Measured: density 5.41 g/cm³ (PbFCl type, X-ray density from lattice constants, X-ray diffraction).", "Measured: formation enthalpy -243.8 kcal/mol (298 K).", "Measured: formation enthalpy -243.9 kcal/mol (298 K).", "Measured: formation enthalpy -243.9 kcal/mol, or -3.526 eV/atom (298 K).", "Measured: volume 19.47 Å³/atom (293 K, diffraction).", "Measured: volume 19.46 Å³/atom (diffraction)."], "structure": {"origin_choice": 2, "cell": {"a": 4.119, "c": 6.947}, "sites": [["La", "2c", 0.25, 0.25, 0.1744], ["O", "2a", 0.75, 0.25, 0], ["Cl", "2c", 0.25, 0.25, 0.6317]], "relaxed_in": "r²SCAN", "before_relaxation": {"source": "a measured one from the Crystallography Open Database", "space_group": "P4/nmm", "origin_choice": 2, "cell": {"a": 4.12, "c": 6.883}, "sites": [["La", "2c", 0.25, 0.25, 0.1756], ["O", "2a", 0.75, 0.25, 0], ["Cl", "2c", 0.25, 0.25, 0.6299]]}}, "notes_on_the_results": {"notes": ["Through its 4 O and 5 Cl, La shares faces with 4 La, edges with 8 La, and corners with 4 La.", "Learned potentials relaxed some other structures of this formula and put them higher, and DFT didn't calculate them. The nearest are in space groups R-3m and Pmmn, and are estimated to lie about 105 and 205 meV per atom higher.", "The relaxed crystal is itself among the listed phases, one from the Materials Project, and the Materials Project or the COD lists a sample in its space group.", "No moments survive from a start with parallel spins.", "The band gap is direct, at Γ. The valence bands are as high at a point near k = (0.24, 0, 0.5), to within 0.01 eV. Here k is in the reciprocal axes of the conventional cell."]}, "run_times": {"relaxation_and_ground_state": ["r²SCAN single point, 2 runs (6 atoms): 6 s (72 k-points, spin-polarised) and 6 s (384 k-points) on 4 vCPUs (AMD EPYC).", "r²SCAN relaxation (6 atoms, 72 k-points, 6 steps): 10 s on 4 vCPUs (AMD EPYC).", "r²SCAN single point with band energies, 3 runs (6 atoms, 72 k-points): from 6 s (bands at 7 k-points) to 7 s (bands at 17 k-points) on 4 vCPUs (AMD EPYC), summing to 20 s.", "Together these used 2.8 vCPU-minutes."]}}